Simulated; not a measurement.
{"material": "amorphous Sn₀.₈Zr₀.₂O₂ on 4H-SiC", "family": "amorphous insulators on GaN and silicon carbide", "design": {"channel": "4H-SiC", "host": "Sn", "guest": "Zr", "share": 0.2, "nitrogen": 0}, "what": "one periodic stack of amorphous Sn₀.₈Zr₀.₂O₂ and 4H-SiC(0001), with two interfaces", "formula": "Sn28Zr7C120H24O82Si120", "method": "Quenched from the melt with the learned potential PET-MAD, and partly relaxed in r²SCAN with the channel's inner planes held. The barriers use this stack's line-up, HSE06 edges for the channel, and dielectric-dependent PBE0 edges for the vibrating glass. The channel is two mirrored halves, whose backs are capped with hydrogen and face each other across a gap.", "check_against_measurements": {"summary": "Barriers for holes were compared with 18 photoemission values from three groups, mostly of simple oxides on GaN. A change of insulator within one group's values was 0.63 eV off, against 1.03 eV for predicting no change, but among the metal oxides alone it was hardly better than predicting no change. Barriers for electrons failed the same check (1.6 eV off, no better than no change), and oxynitrides, the interface's own dipole and the other properties are unchecked.", "properties": {"barrier for holes": {"bar": "missed, with an error in a change of 0.63 eV, where 0.5 was allowed and predicting no change gives 1.03", "least_change_taken_as_resolved": "0.65 eV"}}, "failed": {"barrier for electrons": "an error in a change of 1.63 eV, against a bar of 0.50 and 1.60 for predicting no change"}}, "known_limit": "Against 12 measured cases on GaN and SiC, ten of this method's conduction edges were within about 0.8 eV, as often high as low. MgO's was about 3 eV too low, and that of an oxide of Al and Ti 1.5 eV too high. So a change in the barrier for electrons between insulators was no better than predicting none.", "caveats": ["By our own rule, a cell is partly crystallised if its cations' strongest Bragg peak is over half a perfect crystal's. Glassy ones have 0.15 to 0.4 of it, and some lie between.", "The hybrid's gaps of these glasses can miss those of real films by about 2 eV either way. Silica's is 9.9 eV against a measured 8.9 (Afanas'ev and Stesmans, 2000), and MgO's barriers on GaN are 2.3 eV for holes and 0.1 for electrons, against a measured 1.2 and 2.8 (Supardan and colleagues, 2019)."], "quench_ps": 14.1, "partly_crystallised": false, "strongest_bragg_peak_of_the_cations": 0.295, "barriers_ev": {"electrons": -1.553, "holes": 1.913}, "r2scan_gap_at_one_k_point_ev": 1.285, "largest_force_left_ev_angstrom": 0.319, "structure_from_learned_potential": {"lattice_angstrom": [[9.228, 5.328, 0.0], [-9.228, 5.328, 0.0], [0.0, 0.0, 45.539]], "sites_fractional": [["Si", 0.9999, 0.5019, 0.6003], ["Si", 0.1657, 0.8323, 0.6039], ["Si", 0.0016, 0.0017, 0.6028], ["Si", 0.1654, 0.3346, 0.602], ["Si", 0.334, 0.6674, 0.6023], ["Si", 0.3328, 0.1696, 0.6017], ["Si", 0.5013, 0.502, 0.602], ["Si", 0.668, 0.8334, 0.6029], ["Si", 0.501, 0.9985, 0.602], ["Si", 0.6641, 0.3329, 0.601], ["Si", 0.8327, 0.6706, 0.6028], ["Si", 0.8334, 0.1709, 0.6022], ["C", 0.1681, 0.669, 0.588], ["C", 0.3334, 0.0008, 0.5894], ["C", 0.1663, 0.1683, 0.5881], ["C", 0.3329, 0.4999, 0.5884], ["C", 0.5013, 0.8336, 0.588], ["C", 0.4992, 0.3343, 0.5876], ["C", 0.6667, 0.6681, 0.5879], ["C", 0.8343, 0.0026, 0.5892], ["C", 0.666, 0.1669, 0.5878], ["C", 0.8311, 0.5016, 0.5883], ["C", 0.0012, 0.835, 0.5887], ["C", 0.9999, 0.334, 0.5875], ["Si", 0.1672, 0.6676, 0.5468], ["Si", 0.333, 0.9998, 0.5472], ["Si", 0.1664, 0.1668, 0.5467], ["Si", 0.3331, 0.5, 0.5469], ["Si", 0.5003, 0.8332, 0.5468], ["Si", 0.4997, 0.3335, 0.5464], ["Si", 0.6667, 0.667, 0.5468], ["Si", 0.8334, 0.0003, 0.5472], ["Si", 0.6665, 0.1665, 0.5465], ["Si", 0.8326, 0.5006, 0.5467], ["Si", 0.0003, 0.8336, 0.5472], ["Si", 0.0, 0.3331, 0.5464], ["C", 0.1667, 0.5, 0.5328], ["C", 0.3333, 0.8333, 0.5328], ["C", 0.1667, 1.0, 0.5328], ["C", 0.3333, 0.3333, 0.5328], ["C", 0.5, 0.6667, 0.5328], ["C", 0.5, 0.1667, 0.5328], ["C", 0.6667, 0.5, 0.5328], ["C", 0.8333, 0.8333, 0.5328], ["C", 0.6667, 1.0, 0.5328], ["C", 0.8333, 0.3333, 0.5328], ["C", 0.0, 0.6667, 0.5328], ["C", 0.0, 0.1667, 0.5328], ["Si", 0.1667, 0.5, 0.4912], ["Si", 0.3333, 0.8333, 0.4912], ["Si", 0.1667, 1.0, 0.4912], ["Si", 0.3333, 0.3333, 0.4912], ["Si", 0.5, 0.6667, 0.4912], ["Si", 0.5, 0.1667, 0.4912], ["Si", 0.6667, 0.5, 0.4912], ["Si", 0.8333, 0.8333, 0.4912], ["Si", 0.6667, 1.0, 0.4912], ["Si", 0.8333, 0.3333, 0.4912], ["Si", 0.0, 0.6667, 0.4912], ["Si", 0.0, 0.1667, 0.4912], ["C", 0.1667, 0.6667, 0.4773], ["C", 0.3333, 0.0, 0.4773], ["C", 0.1667, 0.1667, 0.4773], ["C", 0.3333, 0.5, 0.4773], ["C", 0.5, 0.8333, 0.4773], ["C", 0.5, 0.3333, 0.4773], ["C", 0.6667, 0.6667, 0.4773], ["C", 0.8333, 0.0, 0.4773], ["C", 0.6667, 0.1667, 0.4773], ["C", 0.8333, 0.5, 0.4773], ["C", 0.0, 0.8333, 0.4773], ["C", 0.0, 0.3333, 0.4773], ["Si", 0.1667, 0.6667, 0.4359], ["Si", 0.3333, 0.0, 0.4359], ["Si", 0.1667, 0.1667, 0.4359], ["Si", 0.3333, 0.5, 0.4359], ["Si", 0.5, 0.8333, 0.4359], ["Si", 0.5, 0.3333, 0.4359], ["Si", 0.6667, 0.6667, 0.4359], ["Si", 0.8333, 0.0, 0.4359], ["Si", 0.6667, 0.1667, 0.4359], ["Si", 0.8333, 0.5, 0.4359], ["Si", 0.0, 0.8333, 0.4359], ["Si", 0.0, 0.3333, 0.4359], ["C", 1.0, 0.5, 0.4222], ["C", 0.1667, 0.8333, 0.4222], ["C", 0.0, 0.0, 0.4222], ["C", 0.1667, 0.3333, 0.4222], ["C", 0.3333, 0.6667, 0.4222], ["C", 0.3333, 0.1667, 0.4222], ["C", 0.5, 0.5, 0.4222], ["C", 0.6667, 0.8333, 0.4222], ["C", 0.5, 1.0, 0.4222], ["C", 0.6667, 0.3333, 0.4222], ["C", 0.8333, 0.6667, 0.4222], ["C", 0.8333, 0.1667, 0.4222], ["Si", 1.0, 0.5, 0.3806], ["Si", 0.1667, 0.8333, 0.3806], ["Si", 0.0, 0.0, 0.3806], ["Si", 0.1667, 0.3333, 0.3806], ["Si", 0.3333, 0.6667, 0.3806], ["Si", 0.3333, 0.1667, 0.3806], ["Si", 0.5, 0.5, 0.3806], ["Si", 0.6667, 0.8333, 0.3806], ["Si", 0.5, 1.0, 0.3806], ["Si", 0.6667, 0.3333, 0.3806], ["Si", 0.8333, 0.6667, 0.3806], ["Si", 0.8333, 0.1667, 0.3806], ["C", 0.1667, 0.6667, 0.3668], ["C", 0.3333, 0.0, 0.3668], ["C", 0.1667, 0.1667, 0.3668], ["C", 0.3333, 0.5, 0.3668], ["C", 0.5, 0.8333, 0.3668], ["C", 0.5, 0.3333, 0.3668], ["C", 0.6667, 0.6667, 0.3668], ["C", 0.8333, 0.0, 0.3668], ["C", 0.6667, 0.1667, 0.3668], ["C", 0.8333, 0.5, 0.3668], ["C", 0.0, 0.8333, 0.3668], ["C", 0.0, 0.3333, 0.3668], ["H", 0.1667, 0.6667, 0.3433], ["H", 0.3333, 0.0, 0.3433], ["H", 0.1667, 0.1667, 0.3433], ["H", 0.3333, 0.5, 0.3433], ["H", 0.5, 0.8333, 0.3433], ["H", 0.5, 0.3333, 0.3433], ["H", 0.6667, 0.6667, 0.3433], ["H", 0.8333, 0.0, 0.3433], ["H", 0.6667, 0.1667, 0.3433], ["H", 0.8333, 0.5, 0.3433], ["H", 0.0, 0.8333, 0.3433], ["H", 0.0, 0.3333, 0.3433], ["Si", 0.002, 0.5043, 0.9995], ["Si", 0.166, 0.8394, 0.0004], ["Si", 0.9968, 0.0037, 0.9991], ["Si", 0.1696, 0.3414, 0.9983], ["Si", 0.3378, 0.6714, 0.9989], ["Si", 0.3364, 0.1703, 0.9997], ["Si", 0.5018, 0.505, 0.0007], ["Si", 0.6682, 0.841, 0.9983], ["Si", 0.4974, 0.0013, 0.9991], ["Si", 0.6701, 0.3384, 0.0002], ["Si", 0.8318, 0.67, 0.0008], ["Si", 0.8362, 0.1723, 0.9997], ["C", 0.1694, 0.6721, 0.0128], ["C", 0.3333, 0.0035, 0.0143], ["C", 0.1675, 0.1712, 0.012], ["C", 0.3344, 0.5034, 0.0138], ["C", 0.5017, 0.8376, 0.0134], ["C", 0.5018, 0.3374, 0.014], ["C", 0.666, 0.6726, 0.0137], ["C", 0.8331, 0.0046, 0.0137], ["C", 0.6671, 0.1687, 0.0129], ["C", 0.8356, 0.5041, 0.0142], ["C", 0.9997, 0.8382, 0.0142], ["C", 0.0023, 0.3373, 0.0136], ["Si", 0.1673, 0.6677, 0.0547], ["Si", 0.3333, 0.0005, 0.0552], ["Si", 0.1667, 0.1676, 0.0544], ["Si", 0.3332, 0.5004, 0.055], ["Si", 0.5004, 0.834, 0.0547], ["Si", 0.5002, 0.3339, 0.0552], ["Si", 0.6663, 0.668, 0.0551], ["Si", 0.833, 0.0006, 0.055], ["Si", 0.6667, 0.1666, 0.0547], ["Si", 0.8339, 0.5006, 0.0552], ["Si", 0.0001, 0.8344, 0.0552], ["Si", 0.0005, 0.3338, 0.0549], ["C", 0.1667, 0.5, 0.069], ["C", 0.3333, 0.8333, 0.069], ["C", 0.1667, 1.0, 0.069], ["C", 0.3333, 0.3333, 0.069], ["C", 0.5, 0.6667, 0.069], ["C", 0.5, 0.1667, 0.069], ["C", 0.6667, 0.5, 0.069], ["C", 0.8333, 0.8333, 0.069], ["C", 0.6667, 1.0, 0.069], ["C", 0.8333, 0.3333, 0.069], ["C", 0.0, 0.6667, 0.069], ["C", 0.0, 0.1667, 0.069], ["Si", 0.1667, 0.5, 0.1106], ["Si", 0.3333, 0.8333, 0.1106], ["Si", 0.1667, 1.0, 0.1106], ["Si", 0.3333, 0.3333, 0.1106], ["Si", 0.5, 0.6667, 0.1106], ["Si", 0.5, 0.1667, 0.1106], ["Si", 0.6667, 0.5, 0.1106], ["Si", 0.8333, 0.8333, 0.1106], ["Si", 0.6667, 1.0, 0.1106], ["Si", 0.8333, 0.3333, 0.1106], ["Si", 0.0, 0.6667, 0.1106], ["Si", 0.0, 0.1667, 0.1106], ["C", 0.1667, 0.6667, 0.1244], ["C", 0.3333, 0.0, 0.1244], ["C", 0.1667, 0.1667, 0.1244], ["C", 0.3333, 0.5, 0.1244], ["C", 0.5, 0.8333, 0.1244], ["C", 0.5, 0.3333, 0.1244], ["C", 0.6667, 0.6667, 0.1244], ["C", 0.8333, 0.0, 0.1244], ["C", 0.6667, 0.1667, 0.1244], ["C", 0.8333, 0.5, 0.1244], ["C", 0.0, 0.8333, 0.1244], ["C", 0.0, 0.3333, 0.1244], ["Si", 0.1667, 0.6667, 0.1659], ["Si", 0.3333, 0.0, 0.1659], ["Si", 0.1667, 0.1667, 0.1659], ["Si", 0.3333, 0.5, 0.1659], ["Si", 0.5, 0.8333, 0.1659], ["Si", 0.5, 0.3333, 0.1659], ["Si", 0.6667, 0.6667, 0.1659], ["Si", 0.8333, 0.0, 0.1659], ["Si", 0.6667, 0.1667, 0.1659], ["Si", 0.8333, 0.5, 0.1659], ["Si", 0.0, 0.8333, 0.1659], ["Si", 0.0, 0.3333, 0.1659], ["C", 1.0, 0.5, 0.1796], ["C", 0.1667, 0.8333, 0.1796], ["C", 0.0, 0.0, 0.1796], ["C", 0.1667, 0.3333, 0.1796], ["C", 0.3333, 0.6667, 0.1796], ["C", 0.3333, 0.1667, 0.1796], ["C", 0.5, 0.5, 0.1796], ["C", 0.6667, 0.8333, 0.1796], ["C", 0.5, 1.0, 0.1796], ["C", 0.6667, 0.3333, 0.1796], ["C", 0.8333, 0.6667, 0.1796], ["C", 0.8333, 0.1667, 0.1796], ["Si", 1.0, 0.5, 0.2212], ["Si", 0.1667, 0.8333, 0.2212], ["Si", 0.0, 0.0, 0.2212], ["Si", 0.1667, 0.3333, 0.2212], ["Si", 0.3333, 0.6667, 0.2212], ["Si", 0.3333, 0.1667, 0.2212], ["Si", 0.5, 0.5, 0.2212], ["Si", 0.6667, 0.8333, 0.2212], ["Si", 0.5, 1.0, 0.2212], ["Si", 0.6667, 0.3333, 0.2212], ["Si", 0.8333, 0.6667, 0.2212], ["Si", 0.8333, 0.1667, 0.2212], ["C", 0.1667, 0.6667, 0.235], ["C", 0.3333, 0.0, 0.235], ["C", 0.1667, 0.1667, 0.235], ["C", 0.3333, 0.5, 0.235], ["C", 0.5, 0.8333, 0.235], ["C", 0.5, 0.3333, 0.235], ["C", 0.6667, 0.6667, 0.235], ["C", 0.8333, 0.0, 0.235], ["C", 0.6667, 0.1667, 0.235], ["C", 0.8333, 0.5, 0.235], ["C", 0.0, 0.8333, 0.235], ["C", 0.0, 0.3333, 0.235], ["H", 0.1667, 0.6667, 0.2585], ["H", 0.3333, 0.0, 0.2585], ["H", 0.1667, 0.1667, 0.2585], ["H", 0.3333, 0.5, 0.2585], ["H", 0.5, 0.8333, 0.2585], ["H", 0.5, 0.3333, 0.2585], ["H", 0.6667, 0.6667, 0.2585], ["H", 0.8333, 0.0, 0.2585], ["H", 0.6667, 0.1667, 0.2585], ["H", 0.8333, 0.5, 0.2585], ["H", 0.0, 0.8333, 0.2585], ["H", 0.0, 0.3333, 0.2585], ["O", 0.3467, 0.8183, 0.6912], ["O", 0.8741, 0.3616, 0.9084], ["Sn", 0.5016, 0.3561, 0.6657], ["O", 0.8779, 0.9166, 0.703], ["Zr", 0.3877, 0.5594, 0.9309], ["O", 0.6, 0.2642, 0.7938], ["O", 0.3913, 0.8264, 0.8467], ["Sn", 0.8375, 0.077, 0.7084], ["O", 0.6425, 0.3152, 0.6373], ["O", 0.1455, 0.3053, 0.7434], ["Zr", 0.3307, 0.983, 0.9339], ["O", 0.8228, 0.3024, 0.6902], ["O", 0.1544, 0.9815, 0.9107], ["O", 0.8312, 0.1932, 0.6384], ["Sn", 0.4412, 0.7266, 0.8112], ["O", 0.1781, 0.9979, 0.6941], ["O", 0.4409, 0.0625, 0.7446], ["O", 0.3225, 0.2933, 0.6906], ["O", 0.2031, 0.5312, 0.9099], ["Sn", 0.7846, 0.3743, 0.8138], ["Sn", 0.235, 0.662, 0.8735], ["O", 0.7821, 0.3663, 0.8572], ["O", 0.9903, 0.5518, 0.8087], ["O", 0.1585, 0.4209, 0.7967], ["Sn", 0.9783, 0.8554, 0.7348], ["O", 0.3101, 0.7416, 0.7822], ["Sn", 0.9859, 0.296, 0.7674], ["O", 0.5243, 0.6798, 0.8992], ["O", 0.7511, 0.5539, 0.8084], ["Sn", 0.131, 0.0229, 0.7988], ["O", 0.1614, 0.8561, 0.964], ["O", 0.3444, 0.6714, 0.6377], ["O", 0.0496, 0.3762, 0.8597], ["O", 0.6384, 0.7848, 0.8329], ["Sn", 0.6469, 0.1622, 0.6648], ["O", 0.4744, 0.5781, 0.7857], ["O", 0.3537, 0.6674, 0.9636], ["Sn", 0.8047, 0.0105, 0.9343], ["O", 0.4422, 0.347, 0.7506], ["O", 0.6687, 0.8272, 0.6386], ["Sn", 0.0228, 0.3691, 0.9365], ["O", 0.4524, 0.1336, 0.8565], ["O", 0.6716, 0.8546, 0.9622], ["O", 0.6867, 0.092, 0.8461], ["Sn", 0.5111, 0.0005, 0.8732], ["O", 0.7843, 0.7336, 0.7534], ["Sn", 0.0119, 0.3729, 0.664], ["O", 0.5009, 0.5013, 0.9643], ["O", 0.331, 0.1858, 0.638], ["Zr", 0.1575, 0.7861, 0.6828], ["O", 0.5135, 0.9935, 0.6381], ["Zr", 0.3472, 0.1518, 0.725], ["O", 0.8566, 0.2352, 0.8031], ["Sn", 0.107, 0.6652, 0.7721], ["O", 0.9251, 0.7115, 0.6973], ["O", 0.9966, 0.476, 0.7495], ["O", 0.641, 0.4523, 0.902], ["Zr", 0.9746, 0.8188, 0.9373], ["O", 0.48, 0.4412, 0.8497], ["O", 0.8507, 0.1808, 0.9631], ["Sn", 0.0421, 0.0245, 0.8797], ["O", 0.5034, 0.1914, 0.6885], ["O", 0.0582, 0.5534, 0.6897], ["O", 0.0258, 0.7981, 0.7889], ["Sn", 0.858, 0.2186, 0.8758], ["O", 0.1477, 0.0414, 0.7521], ["O", 0.5092, 0.5025, 0.6377], ["O", 0.5757, 0.6978, 0.6906], ["O", 0.6747, 0.3451, 0.9647], ["Sn", 0.8485, 0.5199, 0.889], ["O", 0.1081, 0.7644, 0.7344], ["Sn", 0.753, 0.7097, 0.6746], ["O", 0.9735, 0.6628, 0.9172], ["O", 0.8365, 0.6801, 0.6382], ["O", 0.2516, 0.2448, 0.807], ["O", 0.869, 0.8931, 0.9082], ["O", 0.0501, 0.923, 0.8413], ["O", 0.0081, 0.007, 0.6387], ["O", 0.0047, 0.5014, 0.9642], ["Sn", 0.155, 0.1445, 0.6664], ["O", 0.9982, 0.5021, 0.6354], ["Sn", 0.8666, 0.4958, 0.7111], ["O", 0.6831, 0.4968, 0.6868], ["Sn", 0.4822, 0.0541, 0.7863], ["O", 0.3527, 0.1722, 0.9638], ["O", 0.1522, 0.3268, 0.6386], ["Sn", 0.4313, 0.2811, 0.8781], ["O", 0.3242, 0.5706, 0.845], ["O", 0.4676, 0.1699, 0.9133], ["O", 0.9763, 0.1834, 0.9118], ["O", 0.1663, 0.8281, 0.6396], ["Sn", 0.1945, 0.3524, 0.8377], ["Sn", 0.7819, 0.0146, 0.8177], ["O", 0.8113, 0.6674, 0.864], ["O", 0.4756, 0.9924, 0.9637], ["Sn", 0.6095, 0.6373, 0.8648], ["Zr", 0.6544, 0.5408, 0.7687], ["O", 0.9154, 0.0773, 0.8551], ["O", 0.3484, 0.8548, 0.9016], ["O", 0.3806, 0.3721, 0.9147], ["O", 0.6859, 0.0493, 0.902], ["O", 0.0196, 0.2103, 0.6863], ["O", 0.8298, 0.6778, 0.9657], ["O", 0.7418, 0.4557, 0.7448], ["O", 0.5849, 0.939, 0.7949], ["O", 0.2164, 0.2145, 0.867], ["Sn", 0.9526, 0.7079, 0.8294], ["Sn", 0.3035, 0.3882, 0.7721], ["O", 0.1777, 0.3624, 0.962], ["O", 0.0499, 0.6545, 0.8634], ["O", 0.8162, 0.1401, 0.7462], ["O", 0.9454, 0.0363, 0.7927], ["Zr", 0.4946, 0.7977, 0.668], ["Sn", 0.5255, 0.347, 0.9403], ["O", 0.6548, 0.0031, 0.6868], ["O", 0.2986, 0.9943, 0.8046], ["O", 0.9773, 0.9958, 0.9634]]}, "structure_after_r2scan": {"lattice_angstrom": [[9.228, 5.328, 0.0], [-9.228, 5.328, 0.0], [0.0, 0.0, 45.539]], "sites_fractional": [["Si", 0.0013, 0.502, 0.6013], ["Si", 0.1648, 0.834, 0.6008], ["Si", 0.0002, 0.9992, 0.6018], ["Si", 0.1657, 0.3312, 0.6018], ["Si", 0.3298, 0.6672, 0.6022], ["Si", 0.3322, 0.1673, 0.6013], ["Si", 0.501, 0.5012, 0.6021], ["Si", 0.6657, 0.8303, 0.6025], ["Si", 0.5012, 0.9988, 0.602], ["Si", 0.6634, 0.3319, 0.6015], ["Si", 0.8324, 0.6687, 0.6023], ["Si", 0.8324, 0.1687, 0.6013], ["C", 0.1657, 0.6674, 0.5873], ["C", 0.3348, 0.0012, 0.5886], ["C", 0.1661, 0.1661, 0.5877], ["C", 0.3324, 0.5001, 0.5891], ["C", 0.4993, 0.8321, 0.5884], ["C", 0.4989, 0.3338, 0.588], ["C", 0.6661, 0.6663, 0.5878], ["C", 0.8322, 0.0003, 0.5891], ["C", 0.6656, 0.1667, 0.5879], ["C", 0.8321, 0.4995, 0.5891], ["C", 0.9985, 0.8333, 0.5875], ["C", 0.0002, 0.3337, 0.5881], ["Si", 0.1665, 0.6667, 0.5463], ["Si", 0.3338, 0.0003, 0.5467], ["Si", 0.1665, 0.1665, 0.5464], ["Si", 0.3332, 0.5001, 0.547], ["Si", 0.4998, 0.8329, 0.5468], ["Si", 0.4998, 0.3335, 0.5465], ["Si", 0.6665, 0.6666, 0.5466], ["Si", 0.8329, 0.9998, 0.547], ["Si", 0.6663, 0.1665, 0.5464], ["Si", 0.833, 0.5, 0.5469], ["Si", 0.9994, 0.8331, 0.5465], ["Si", 0.0002, 0.3334, 0.5465], ["C", 0.1667, 0.5, 0.5328], ["C", 0.3333, 0.8333, 0.5328], ["C", 0.1667, 1.0, 0.5328], ["C", 0.3333, 0.3333, 0.5328], ["C", 0.5, 0.6667, 0.5328], ["C", 0.5, 0.1667, 0.5328], ["C", 0.6667, 0.5, 0.5328], ["C", 0.8333, 0.8333, 0.5328], ["C", 0.6667, 1.0, 0.5328], ["C", 0.8333, 0.3333, 0.5328], ["C", 0.0, 0.6667, 0.5328], ["C", 0.0, 0.1667, 0.5328], ["Si", 0.1667, 0.5, 0.4912], ["Si", 0.3333, 0.8333, 0.4912], ["Si", 0.1667, 1.0, 0.4912], ["Si", 0.3333, 0.3333, 0.4912], ["Si", 0.5, 0.6667, 0.4912], ["Si", 0.5, 0.1667, 0.4912], ["Si", 0.6667, 0.5, 0.4912], ["Si", 0.8333, 0.8333, 0.4912], ["Si", 0.6667, 1.0, 0.4912], ["Si", 0.8333, 0.3333, 0.4912], ["Si", 0.0, 0.6667, 0.4912], ["Si", 0.0, 0.1667, 0.4912], ["C", 0.1667, 0.6667, 0.4773], ["C", 0.3333, 0.0, 0.4773], ["C", 0.1667, 0.1667, 0.4773], ["C", 0.3333, 0.5, 0.4773], ["C", 0.5, 0.8333, 0.4773], ["C", 0.5, 0.3333, 0.4773], ["C", 0.6667, 0.6667, 0.4773], ["C", 0.8333, 0.0, 0.4773], ["C", 0.6667, 0.1667, 0.4773], ["C", 0.8333, 0.5, 0.4773], ["C", 0.0, 0.8333, 0.4773], ["C", 0.0, 0.3333, 0.4773], ["Si", 0.1667, 0.6667, 0.4359], ["Si", 0.3333, 0.0, 0.4359], ["Si", 0.1667, 0.1667, 0.4359], ["Si", 0.3333, 0.5, 0.4359], ["Si", 0.5, 0.8333, 0.4359], ["Si", 0.5, 0.3333, 0.4359], ["Si", 0.6667, 0.6667, 0.4359], ["Si", 0.8333, 0.0, 0.4359], ["Si", 0.6667, 0.1667, 0.4359], ["Si", 0.8333, 0.5, 0.4359], ["Si", 0.0, 0.8333, 0.4359], ["Si", 0.0, 0.3333, 0.4359], ["C", 1.0, 0.5, 0.4222], ["C", 0.1667, 0.8333, 0.4222], ["C", 0.0, 0.0, 0.4222], ["C", 0.1667, 0.3333, 0.4222], ["C", 0.3333, 0.6667, 0.4222], ["C", 0.3333, 0.1667, 0.4222], ["C", 0.5, 0.5, 0.4222], ["C", 0.6667, 0.8333, 0.4222], ["C", 0.5, 1.0, 0.4222], ["C", 0.6667, 0.3333, 0.4222], ["C", 0.8333, 0.6667, 0.4222], ["C", 0.8333, 0.1667, 0.4222], ["Si", 1.0, 0.5, 0.3806], ["Si", 0.1667, 0.8333, 0.3806], ["Si", 0.0, 0.0, 0.3806], ["Si", 0.1667, 0.3333, 0.3806], ["Si", 0.3333, 0.6667, 0.3806], ["Si", 0.3333, 0.1667, 0.3806], ["Si", 0.5, 0.5, 0.3806], ["Si", 0.6667, 0.8333, 0.3806], ["Si", 0.5, 1.0, 0.3806], ["Si", 0.6667, 0.3333, 0.3806], ["Si", 0.8333, 0.6667, 0.3806], ["Si", 0.8333, 0.1667, 0.3806], ["C", 0.1667, 0.6667, 0.3668], ["C", 0.3333, 0.0, 0.3668], ["C", 0.1667, 0.1667, 0.3668], ["C", 0.3333, 0.5, 0.3668], ["C", 0.5, 0.8333, 0.3668], ["C", 0.5, 0.3333, 0.3668], ["C", 0.6667, 0.6667, 0.3668], ["C", 0.8333, 0.0, 0.3668], ["C", 0.6667, 0.1667, 0.3668], ["C", 0.8333, 0.5, 0.3668], ["C", 0.0, 0.8333, 0.3668], ["C", 0.0, 0.3333, 0.3668], ["H", 0.1667, 0.6667, 0.3433], ["H", 0.3333, 0.0, 0.3433], ["H", 0.1667, 0.1667, 0.3433], ["H", 0.3333, 0.5, 0.3433], ["H", 0.5, 0.8333, 0.3433], ["H", 0.5, 0.3333, 0.3433], ["H", 0.6667, 0.6667, 0.3433], ["H", 0.8333, 0.0, 0.3433], ["H", 0.6667, 0.1667, 0.3433], ["H", 0.8333, 0.5, 0.3433], ["H", 0.0, 0.8333, 0.3433], ["H", 0.0, 0.3333, 0.3433], ["Si", 0.0009, 0.4993, 0.9996], ["Si", 0.1661, 0.8338, 0.0011], ["Si", 0.996, 0.9982, 0.9993], ["Si", 0.1695, 0.3366, 0.999], ["Si", 0.3373, 0.6669, 0.9992], ["Si", 0.3349, 0.1646, 1.0], ["Si", 0.5009, 0.4997, 0.0012], ["Si", 0.667, 0.8356, 0.9989], ["Si", 0.4979, 0.9973, 0.9998], ["Si", 0.6696, 0.3346, 0.0003], ["Si", 0.8302, 0.6644, 0.0014], ["Si", 0.8353, 0.1672, 0.0002], ["C", 0.1687, 0.6671, 0.0128], ["C", 0.3329, 0.9991, 0.0144], ["C", 0.1666, 0.1665, 0.0119], ["C", 0.3342, 0.4997, 0.0139], ["C", 0.5009, 0.8334, 0.0136], ["C", 0.5009, 0.3328, 0.0139], ["C", 0.6651, 0.6679, 0.0138], ["C", 0.8327, 0.0003, 0.0138], ["C", 0.6671, 0.1656, 0.0129], ["C", 0.8351, 0.4998, 0.0142], ["C", 0.9992, 0.8335, 0.014], ["C", 0.0019, 0.3333, 0.0136], ["Si", 0.1672, 0.6667, 0.0548], ["Si", 0.3332, 0.9997, 0.0555], ["Si", 0.1664, 0.1666, 0.0545], ["Si", 0.3332, 0.4998, 0.0552], ["Si", 0.5002, 0.8332, 0.055], ["Si", 0.5001, 0.3331, 0.0553], ["Si", 0.666, 0.6672, 0.0553], ["Si", 0.8329, 0.9998, 0.0551], ["Si", 0.6667, 0.1662, 0.0549], ["Si", 0.8338, 0.4998, 0.0553], ["Si", 0.9999, 0.8336, 0.0553], ["Si", 0.0004, 0.3332, 0.0551], ["C", 0.1667, 0.5, 0.069], ["C", 0.3333, 0.8333, 0.069], ["C", 0.1667, 1.0, 0.069], ["C", 0.3333, 0.3333, 0.069], ["C", 0.5, 0.6667, 0.069], ["C", 0.5, 0.1667, 0.069], ["C", 0.6667, 0.5, 0.069], ["C", 0.8333, 0.8333, 0.069], ["C", 0.6667, 1.0, 0.069], ["C", 0.8333, 0.3333, 0.069], ["C", 0.0, 0.6667, 0.069], ["C", 0.0, 0.1667, 0.069], ["Si", 0.1667, 0.5, 0.1106], ["Si", 0.3333, 0.8333, 0.1106], ["Si", 0.1667, 1.0, 0.1106], ["Si", 0.3333, 0.3333, 0.1106], ["Si", 0.5, 0.6667, 0.1106], ["Si", 0.5, 0.1667, 0.1106], ["Si", 0.6667, 0.5, 0.1106], ["Si", 0.8333, 0.8333, 0.1106], ["Si", 0.6667, 1.0, 0.1106], ["Si", 0.8333, 0.3333, 0.1106], ["Si", 0.0, 0.6667, 0.1106], ["Si", 0.0, 0.1667, 0.1106], ["C", 0.1667, 0.6667, 0.1244], ["C", 0.3333, 0.0, 0.1244], ["C", 0.1667, 0.1667, 0.1244], ["C", 0.3333, 0.5, 0.1244], ["C", 0.5, 0.8333, 0.1244], ["C", 0.5, 0.3333, 0.1244], ["C", 0.6667, 0.6667, 0.1244], ["C", 0.8333, 0.0, 0.1244], ["C", 0.6667, 0.1667, 0.1244], ["C", 0.8333, 0.5, 0.1244], ["C", 0.0, 0.8333, 0.1244], ["C", 0.0, 0.3333, 0.1244], ["Si", 0.1667, 0.6667, 0.1659], ["Si", 0.3333, 0.0, 0.1659], ["Si", 0.1667, 0.1667, 0.1659], ["Si", 0.3333, 0.5, 0.1659], ["Si", 0.5, 0.8333, 0.1659], ["Si", 0.5, 0.3333, 0.1659], ["Si", 0.6667, 0.6667, 0.1659], ["Si", 0.8333, 0.0, 0.1659], ["Si", 0.6667, 0.1667, 0.1659], ["Si", 0.8333, 0.5, 0.1659], ["Si", 0.0, 0.8333, 0.1659], ["Si", 0.0, 0.3333, 0.1659], ["C", 1.0, 0.5, 0.1796], ["C", 0.1667, 0.8333, 0.1796], ["C", 0.0, 0.0, 0.1796], ["C", 0.1667, 0.3333, 0.1796], ["C", 0.3333, 0.6667, 0.1796], ["C", 0.3333, 0.1667, 0.1796], ["C", 0.5, 0.5, 0.1796], ["C", 0.6667, 0.8333, 0.1796], ["C", 0.5, 1.0, 0.1796], ["C", 0.6667, 0.3333, 0.1796], ["C", 0.8333, 0.6667, 0.1796], ["C", 0.8333, 0.1667, 0.1796], ["Si", 1.0, 0.5, 0.2212], ["Si", 0.1667, 0.8333, 0.2212], ["Si", 0.0, 0.0, 0.2212], ["Si", 0.1667, 0.3333, 0.2212], ["Si", 0.3333, 0.6667, 0.2212], ["Si", 0.3333, 0.1667, 0.2212], ["Si", 0.5, 0.5, 0.2212], ["Si", 0.6667, 0.8333, 0.2212], ["Si", 0.5, 1.0, 0.2212], ["Si", 0.6667, 0.3333, 0.2212], ["Si", 0.8333, 0.6667, 0.2212], ["Si", 0.8333, 0.1667, 0.2212], ["C", 0.1667, 0.6667, 0.235], ["C", 0.3333, 0.0, 0.235], ["C", 0.1667, 0.1667, 0.235], ["C", 0.3333, 0.5, 0.235], ["C", 0.5, 0.8333, 0.235], ["C", 0.5, 0.3333, 0.235], ["C", 0.6667, 0.6667, 0.235], ["C", 0.8333, 0.0, 0.235], ["C", 0.6667, 0.1667, 0.235], ["C", 0.8333, 0.5, 0.235], ["C", 0.0, 0.8333, 0.235], ["C", 0.0, 0.3333, 0.235], ["H", 0.1667, 0.6667, 0.2585], ["H", 0.3333, 0.0, 0.2585], ["H", 0.1667, 0.1667, 0.2585], ["H", 0.3333, 0.5, 0.2585], ["H", 0.5, 0.8333, 0.2585], ["H", 0.5, 0.3333, 0.2585], ["H", 0.6667, 0.6667, 0.2585], ["H", 0.8333, 0.0, 0.2585], ["H", 0.6667, 0.1667, 0.2585], ["H", 0.8333, 0.5, 0.2585], ["H", 0.0, 0.8333, 0.2585], ["H", 0.0, 0.3333, 0.2585], ["O", 0.3232, 0.8098, 0.689], ["O", 0.8699, 0.3376, 0.9084], ["Sn", 0.4922, 0.3459, 0.6663], ["O", 0.8644, 0.8587, 0.6966], ["Zr", 0.3769, 0.5403, 0.9327], ["O", 0.6034, 0.2136, 0.7923], ["O", 0.4024, 0.8003, 0.8477], ["Sn", 0.8285, 0.0191, 0.7059], ["O", 0.6428, 0.3157, 0.6382], ["O", 0.1636, 0.2421, 0.7464], ["Zr", 0.3338, 0.9665, 0.9348], ["O", 0.8353, 0.3058, 0.6889], ["O", 0.1557, 0.9558, 0.9105], ["O", 0.8312, 0.1894, 0.6379], ["Sn", 0.451, 0.6896, 0.8129], ["O", 0.1628, 0.9746, 0.6964], ["O", 0.4406, 0.0269, 0.7431], ["O", 0.312, 0.2666, 0.691], ["O", 0.1953, 0.5107, 0.9101], ["Sn", 0.7819, 0.3262, 0.8135], ["Sn", 0.2425, 0.644, 0.8743], ["O", 0.7817, 0.3372, 0.857], ["O", 0.9885, 0.5007, 0.8118], ["O", 0.1681, 0.3787, 0.7972], ["Sn", 0.0019, 0.8128, 0.7262], ["O", 0.3194, 0.7065, 0.7842], ["Sn", 0.9953, 0.2201, 0.7697], ["O", 0.513, 0.6542, 0.8996], ["O", 0.7553, 0.5112, 0.8051], ["Sn", 0.1366, 0.9779, 0.7983], ["O", 0.163, 0.8449, 0.9643], ["O", 0.3234, 0.6759, 0.6383], ["O", 0.0455, 0.3316, 0.8581], ["O", 0.6417, 0.7475, 0.8356], ["Sn", 0.6559, 0.1684, 0.6656], ["O", 0.4874, 0.5475, 0.7863], ["O", 0.3521, 0.66, 0.9636], ["Sn", 0.8111, 0.9947, 0.9358], ["O", 0.4585, 0.3184, 0.7501], ["O", 0.6582, 0.8157, 0.6385], ["Sn", 0.0145, 0.3508, 0.938], ["O", 0.4525, 0.107, 0.858], ["O", 0.6692, 0.8446, 0.9627], ["O", 0.6893, 0.0653, 0.8462], ["Sn", 0.5158, 0.9761, 0.8736], ["O", 0.8154, 0.7071, 0.7494], ["Sn", 0.0108, 0.3398, 0.6628], ["O", 0.4968, 0.4908, 0.9644], ["O", 0.3302, 0.1779, 0.6378], ["Zr", 0.1413, 0.7024, 0.6687], ["O", 0.5187, 0.9979, 0.6384], ["Zr", 0.347, 0.1227, 0.7249], ["O", 0.8561, 0.1886, 0.8025], ["Sn", 0.1118, 0.6061, 0.7772], ["O", 0.9567, 0.6609, 0.6927], ["O", 0.015, 0.4129, 0.7535], ["O", 0.6364, 0.4398, 0.9004], ["Zr", 0.9746, 0.7991, 0.9388], ["O", 0.4608, 0.408, 0.8511], ["O", 0.8505, 0.1705, 0.9635], ["Sn", 0.0371, 0.9803, 0.8787], ["O", 0.5038, 0.1826, 0.6888], ["O", 0.1063, 0.5057, 0.6909], ["O", 0.0418, 0.7534, 0.7921], ["Sn", 0.8604, 0.1892, 0.8768], ["O", 0.1502, 0.9799, 0.7523], ["O", 0.5107, 0.5022, 0.6382], ["O", 0.5601, 0.7072, 0.6908], ["O", 0.6733, 0.34, 0.9645], ["Sn", 0.8449, 0.4916, 0.889], ["O", 0.0812, 0.6757, 0.7389], ["Sn", 0.7144, 0.6869, 0.6698], ["O", 0.961, 0.6431, 0.9164], ["O", 0.8337, 0.6731, 0.6379], ["O", 0.2582, 0.2016, 0.8081], ["O", 0.8684, 0.8699, 0.909], ["O", 0.0462, 0.8831, 0.8408], ["O", 0.0031, 0.9985, 0.6375], ["O", 0.0028, 0.4926, 0.9641], ["Sn", 0.151, 0.1131, 0.6667], ["O", 0.0153, 0.5057, 0.6376], ["Sn", 0.936, 0.4784, 0.7181], ["O", 0.6505, 0.4992, 0.6895], ["Sn", 0.4828, 0.0055, 0.7841], ["O", 0.3496, 0.1607, 0.964], ["O", 0.1556, 0.3167, 0.6383], ["Sn", 0.4207, 0.2474, 0.8795], ["O", 0.3138, 0.541, 0.845], ["O", 0.4713, 0.1569, 0.9147], ["O", 0.976, 0.1671, 0.9134], ["O", 0.1626, 0.8333, 0.6363], ["Sn", 0.2042, 0.3207, 0.8388], ["Sn", 0.7828, 0.9771, 0.8197], ["O", 0.8067, 0.6316, 0.8624], ["O", 0.4791, 0.9856, 0.9642], ["Sn", 0.6057, 0.5975, 0.869], ["Zr", 0.6772, 0.5139, 0.7639], ["O", 0.9046, 0.0323, 0.8572], ["O", 0.3514, 0.8365, 0.9021], ["O", 0.375, 0.3523, 0.9148], ["O", 0.6873, 0.0267, 0.9027], ["O", 0.0064, 0.1684, 0.6854], ["O", 0.8247, 0.6651, 0.9661], ["O", 0.7663, 0.4234, 0.7429], ["O", 0.592, 0.898, 0.795], ["O", 0.2087, 0.1751, 0.8681], ["Sn", 0.9483, 0.6632, 0.8295], ["Sn", 0.3222, 0.3521, 0.7746], ["O", 0.1787, 0.3561, 0.9622], ["O", 0.0524, 0.6242, 0.864], ["O", 0.8276, 0.083, 0.7448], ["O", 0.9573, 0.0133, 0.7943], ["Zr", 0.484, 0.8071, 0.6684], ["Sn", 0.5181, 0.333, 0.9411], ["O", 0.6563, 0.0027, 0.6869], ["O", 0.3102, 0.9603, 0.8054], ["O", 0.9757, 0.9831, 0.9632]]}, "definitions": "The barrier for holes is the channel's valence edge less the insulator's, and that for electrons is the insulator's conduction edge less the channel's. By our own rule, the glass's valence edge passes over one filled level for every 20 anions, which in oxides usually puts it 0.2 to 0.7 eV under the highest, and with nitrogen can put it further. Its conduction edge passes over up to as many empty levels that are spread over fewer than ten atoms.", "run_times": ["r²SCAN and HSE06 on the channel's crystal (8 atoms): 8 s on 16 vCPUs (Intel Xeon).", "melt, quench and vibrations of the glass with PET-MAD, 6 runs (105 atoms): 1,659 to 2,196 s each on 4 vCPUs (AMD EPYC).", "r²SCAN relaxation of the glass in the DFT code, 6 runs (105 atoms): 96 to 334 s each on 16 vCPUs (AMD EPYC, Intel Xeon).", "levels of the glass in the DFT code, once with HSE06 and twice with dielectric-dependent PBE0, 6 runs (105 atoms): 301 to 720 s each on 16 vCPUs (AMD EPYC, Intel Xeon).", "melt and quench of the insulator on the channel with PET-MAD, 10 runs (285 atoms): 817 to 1,565 s each on 16 vCPUs (AMD EPYC, Intel Xeon).", "r²SCAN relaxation of the stack in the DFT code, 10 runs (381 atoms): 225 to 1,182 s each on 16 vCPUs (Intel Xeon)."]}